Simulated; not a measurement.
{"formula": "Ba2CeThP4", "space_group": "P2/m", "property": "Bader charges", "method": {"name": "r²SCAN+rVV10, with Bader's analysis of the density", "program": "our DFT code", "known_error": "In our tests on over 100 crystals, our DFT code's and VASP's mean charges of an element differed by 0.01 e in the median, and by about 0.3 e at most, in perchlorates, where our DFT code's match a calculation with all the electrons."}, "notes": ["Sites are numbered by element in the order of the structure's list, and are given only where an element's atoms differ by 0.05 e or more.", "A Bader charge is not an oxidation state: in a salt it's usually smaller, and in an alloy it also counts how the atoms share the space.", "Our own script averages the atoms' charges, and gives any maximum of the density on a bond between two like atoms of a non-metal or metalloid to those atoms.", "The values leave out spin–orbit coupling.", "The remaining notes are on the crystal's structure and ground state.", "r²SCAN leaves the 4f electron of trivalent Ce at the Fermi level, which can make an insulator a metal. A partly filled 4f shell has several states in r²SCAN, and a calculation can end in one that is up to 0.1 eV per atom above the lowest."], "caution": "The crystal's structure or ground state is in some doubt; see the notes after the results.", "values": {"mean_charges_e": {"Ba": 1.33, "Ce": 1.74, "Th": 2.09, "P": -1.62}, "charges_of_unlike_sites_e": {"P1": -1.59, "P2": -1.66}, "mean_basin_volumes_Å3": {"Ba": 27.9, "Ce": 20.5, "Th": 22.9, "P": 33.7}}, "structure": {"cell": {"a": 7.441, "b": 4.298, "c": 7.727, "beta": 108.75}, "sites": [["Ba", "1a", 0, 0, 0], ["Ba", "1e", 0.5, 0.5, 0], ["Ce", "1f", 0, 0.5, 0.5], ["Th", "1g", 0.5, 0, 0.5], ["P", "2m", 0.2322, 0, 0.7061], ["P", "2n", 0.2606, 0.5, 0.2906]], "relaxed_in": "r²SCAN+rVV10", "starting_structure": "a calculated one from the Alexandria database"}, "ground_state": {"method": "r²SCAN+rVV10", "program": "our DFT code", "energy_above_hull_meV_per_atom": 20, "magnetic_order": "none"}, "notes_on_the_results": {"notes": ["The remaining notes are on the crystal's structure and ground state.", "At its size, the gap in r²SCAN+rVV10 is typically 20 to 40% too narrow, by our tests, and can be under half the real one.", "Its Ce comes out tetravalent, with no moment, which is doubtful in a compound without N, O, F or Cl: in our tests Ce was trivalent in all 30 such compounds that had a gap and a measured structure, though most of their formulas ask for that. So the real crystal, if it exists, may have moments on Ce, and then a narrower gap or none, whatever the method's usual error."]}, "run_times": {"this_property": ["Our DFT code, r²SCAN+rVV10 single point with Bader charges (8 atoms, 168 k-points): 87 s on 4 vCPUs (Intel Xeon)."]}}